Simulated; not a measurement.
{"property": "binding of a point defect to a dislocation", "host": "SiC", "host_structure": "zinc-blende", "dislocation": "Lomer edge dislocation", "burgers_vector": "1/2⟨110⟩, 3.08 Å long", "line": "⟨110⟩", "glide_plane": "{001}", "core": "C core", "form": "5/7 ring (rings as seen along the line)", "defect": "interstitial Na", "series": ["Interstitials at the Lomer edge dislocation (C core) in 3C-SiC, by defect", "Interstitial Na at the dislocations of 3C-SiC, by dislocation"], "definition": "The defect's energy in the perfect crystal less that at its best place found at the core, each over the same cell without it, so that a positive value means attraction. The defect is defined by the atoms added and removed, and may take any shape. The main value has the Fermi level at the middle of each method's own gap, and on each side the charge that HSE06 makes stable there, among those found. The cores' own bands keep their filling.", "cell": "A periodic cell of 560 atoms, 12.3 Å long along the line, has two straight dislocations of opposite sign. Each lies 15 Å from the nearest other, and the cell was strained to cancel its mean stress, except along the line. The two cores are chemically unlike. One dislocation takes the defect.", "method": "Plane-wave PAW DFT in our DFT code, at 0 K, with no vibrations or spin–orbit coupling. Every run has a cutoff of 330 eV (the middle of its fade, and below the program's default for many elements) and Gaussian smearing of 0.01 eV. r²SCAN relaxed the structures, at its own lattice. The values in HSE06 and a dielectric-dependent r²SCAN hybrid (15.3% exact exchange, which is 1/ε∞ in r²SCAN) are single points on those. Each supercell's energy follows our DFT code's search for lower electronic states, magnetic ones included. The reference is a perfect supercell of 576 atoms with the same length along the line. Forces are under 0.02 eV/Å, at the k-point (¼, ¼, ¼). Charged cells have Kumagai and Oba's correction, with r²SCAN's static permittivity (a mean of 9.8), and the two cells are aligned by the potential at the atoms farthest from the cores. A charge counts only where our own test finds its carriers bound to the defect, and not spread through the cell or along a core. A carrier that only a hybrid's own relaxation would trap is missed.", "search": "At the core the learned potential PET-MAD made 94 relaxations, from unlike hollows and other places and from random leaps. At each charge of the main search another learned potential relaxed 74 starts. In 24 more in all, the interstitial had changed places with a near atom. DFT relaxed 3 structures: the lowest of those, and at other charges its own lowest. The perfect crystal was searched likewise, with 6 in DFT.", "known_errors": "This kind of calculation missed its small check against measurements. In Si, r²SCAN binds neutral O 44% and neutral B 90% more strongly than measured, and neutral Au 53% more weakly, though measurements average over sites. A weaker check of sites, mostly against images of nitride alloys, passed with 9 of 10: in eight cases in GaN, AlN and diamond (four from one experiment) r²SCAN puts the solute on the observed side of the core, as its size alone would, and in GaN it picks the dislocation that gathers more Al, but not the one that gathers more Mg. Binding energies in other hosts, and the charge levels, are unchecked. In 15 repeats, a cell with 1.8 times the atoms changed r²SCAN's binding by 0.025 eV (3%) on average, and by up to 0.08 eV (20%) for a charged dopant in GaAs. In 5, a longer line changed it by 0.016 eV (1%) on average. In 29 random cases, two searches from different seeds, one twice as wide and neither with exchanges of atoms, gave main values within 0.05 eV in 25. For a vacancy and an interstitial in SiC they differed by 0.6 and 0.7 eV (19 and 66%). In 6 cases the energy at some charge differed by over 0.1 eV, so the other charges and the levels are less sure. On 67 bindings in 14 semiconductors, r²SCAN in VASP differed by 0.024 eV (2%) on average, and at most by 0.18 eV (43%), for Cu in InP. That leaves out five in which VASP ended in another spin state, and those in which it gave no value. In 58 tests of r²SCAN, PBEsol and RPBE on small cells, these settings gave forces within 0.5% of those at 600 eV with the default cores.", "doubts": ["Some of these results are doubtful; see the notes after them."], "charge": {"at_the_core": 1, "in_the_perfect_crystal": 1}, "binding_energy_eV": {"r²SCAN": 4.91, "HSE06": 4.83, "dielectric-dependent r²SCAN hybrid": 4.93}, "agreement": "All find attraction. They span 0.10 eV, or 2% of their mean size.", "by_charge": {"+3": {"r²SCAN at the core": "not calculated", "r²SCAN in the perfect crystal": "leaves holes in a band"}, "+1": {"r²SCAN at the core": "6 C + 7 Si at 2.22–2.72 Å, 0.0 μB", "r²SCAN in the perfect crystal": "4 C + 6 Si at 1.99–2.33 Å, 0.0 μB", "binding_eV": {"r²SCAN": 4.91, "HSE06": 4.83}}, "0": {"r²SCAN at the core": "leaves electrons in a band", "r²SCAN in the perfect crystal": "leaves electrons in a band"}, "−1": {"r²SCAN at the core": "not calculated", "r²SCAN in the perfect crystal": "leaves electrons in a band"}}, "charge_levels": {"about": "Transitions between the charges that count, in eV above the perfect crystal's valence edge, so with no shallow, hydrogen-like ones. HSE06 has only the charges that r²SCAN makes stable in or near its gap, at the core or in the crystal. The core's are given only within the window in which the clean core stays neutral, as judged by the clean array's bands and by opening a bond to trap two carriers.", "r²SCAN": {"crystal's_gap": 1.72, "in_the_perfect_crystal": "none found", "window": [0.34, 1.66], "at_the_core": "none found", "binding_eV_with_the_Fermi_level_at_the_window's_ends": [4.91, 4.91]}, "HSE06": {"crystal's_gap": 2.23, "in_the_perfect_crystal": "none found", "window": [0.34, 2.18], "at_the_core": "none found", "binding_eV_with_the_Fermi_level_at_the_window's_ends": [4.83, 4.83]}}, "by_place": {"about": "r²SCAN's binding at each unlike place that it relaxed, with the charge +1 there and in the perfect crystal. ", "columns": ["x from the core's middle (Å)", "y", "the clean site's volume (% over the crystal's)", "nearest atoms", "binding (eV)"], "rows": [[0.0, -0.9, 1.1, "6 C + 7 Si at 2.22–2.72 Å", 4.91], [0.0, -1.5, 7.9, "6 C + 4 Si at 2.22–2.46 Å", 3.85]]}, "structures_in_r²SCAN": {"about": "Of the main states. Atoms are given in Å from the guest, with z along the line, and at the core y normal to {001}. The crystal's nearest neighbours are 1.89 Å apart. An interstitial's clean site is the six nearest atoms of the clean cell. A Löwdin charge depends on its basis, and suits only a comparison of the two places.", "clean_core": {"period_ang": 3.08, "in_6.16_ang_of_line": {"rings_of_3_4_5_or_7_atoms": {"5": 4, "7": 4}, "atoms_without_their_four_usual_neighbours": {"C bonded to 1 C and 3 Si": 4}}, "shortest_and_longest_bonds_ang": {"Si–C": [1.79, 2.07], "C–C": [1.64, 1.64]}, "least_and_greatest_bond_angle_deg": [92, 129]}, "at_the_core": {"ang_from_the_core's_middle": 0.9, "side": "away from the extra half-plane (stretched)", "clean_site's_Voronoi_volume_percent_over_the_crystal's": 1.1, "electron's_potential_energy_at_the_clean_site_over_the_far_atoms'_eV": -0.62, "nearest_atoms": "6 C + 7 Si at 2.22–2.72 Å", "host_atoms_that_moved_over_0.3_bonds": 0, "Lowdin_charge_e": 0.8, "moment_added_to_the_cell_muB": 0.0, "charge_correction_eV": 0.1, "atoms": ["Na 0.00 0.00 0.00", "C 0.85 1.34 -1.56", "C -0.85 1.34 -1.56", "C 0.85 1.34 1.56", "C -0.85 1.34 1.56", "C 1.85 -1.24 0.00", "C -1.85 -1.24 0.00", "Si 0.00 -2.47 0.00", "Si 2.09 -0.11 -1.58", "Si -2.09 -0.11 -1.58", "Si 2.09 -0.11 1.58", "Si -2.09 -0.11 1.58", "Si 1.31 2.38 0.00", "Si -1.31 2.38 0.00"]}, "in_the_perfect_crystal": {"nearest_atoms": "4 C + 6 Si at 1.99–2.33 Å", "host_atoms_that_moved_over_0.3_bonds": 0, "Lowdin_charge_e": 0.8, "moment_added_to_the_cell_muB": 0.0, "charge_correction_eV": 0.1, "atoms": ["Na 0.00 0.00 0.00", "C -0.94 0.66 -1.62", "C 1.87 0.67 0.00", "C -0.94 0.66 1.62", "C 0.00 -1.99 0.00", "Si 0.95 1.35 -1.64", "Si 0.95 1.35 1.64", "Si -0.95 -1.34 -1.64", "Si -0.95 -1.34 1.64", "Si 1.90 -1.34 0.00", "Si -1.90 1.34 0.00"]}}, "notes_on_the_results": {"doubts": ["So whatever happens over about 5 Å from a core may owe more to the cell than to a lone dislocation."]}, "run_times": ["r²SCAN relaxation of the host alone in the dipole's cell, with a search for lower electronic states, in our DFT code (560 atoms): 261 s on 16 vCPUs (AMD EPYC).", "a search of a defect's sites and shapes, with the learned potential PET-MAD, 2 runs (560 to 576 atoms): 459 to 600 s each on 16 vCPUs (AMD EPYC).", "r²SCAN relaxation of the defect in the dipole's cell, with a search for lower electronic states, in our DFT code, 3 runs (561 atoms): 18 to 33 s each on one H100.", "relaxations with a learned potential, and not DFT, 10 runs (561 to 577 atoms): 9 to 18 s each on one shared H100.", "HSE06 single point of the defect in the dipole's cell, with a search for lower electronic states, in our DFT code (561 atoms): 29 s on one H100.", "HSE06 single point of the host alone in the dipole's cell, with a search for lower electronic states, in our DFT code (560 atoms): 32 s on one H100.", "r²SCAN relaxation of carriers that the clean core traps, in the dipole's cell, with a search for lower electronic states, in our DFT code, 2 runs (560 atoms): 290 to 336 s each on 16 vCPUs (AMD EPYC).", "dielectric-dependent r²SCAN hybrid single point of the defect in the dipole's cell, with a search for lower electronic states, in our DFT code (561 atoms): 39 s on one H100.", "dielectric-dependent r²SCAN hybrid single point of the host alone in the dipole's cell, with a search for lower electronic states, in our DFT code (560 atoms): 39 s on one H200.", "r²SCAN relaxation of the host alone in the perfect supercell, with a search for lower electronic states, in our DFT code (576 atoms): 245 s on 16 vCPUs (AMD EPYC).", "r²SCAN relaxation of the defect in the perfect supercell, with a search for lower electronic states, in our DFT code, 6 runs (577 atoms): 18 to 35 s each on one H100.", "HSE06 single point of the defect in the perfect supercell, with a search for lower electronic states, in our DFT code (577 atoms): 30 s on one H100.", "HSE06 single point of the host alone in the perfect supercell, with a search for lower electronic states, in our DFT code (576 atoms): 29 s on one H200.", "dielectric-dependent r²SCAN hybrid single point of the defect in the perfect supercell, with a search for lower electronic states, in our DFT code (577 atoms): 40 s on one H100.", "dielectric-dependent r²SCAN hybrid single point of the host alone in the perfect supercell, with a search for lower electronic states, in our DFT code (576 atoms): 36 s on one H200."]}